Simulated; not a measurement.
{"formula": "LaMg5Ge2", "space_group": "Immm", "property": "plasma frequency and Fermi velocity", "method": {"name": "r²SCAN", "program": "The DFT code and BoltzTraP2 26.3.1", "known_error": "In our tests on 28 metals, its plasma frequencies missed the measured ones by 13% in the median and were mostly too high, most of all in the magnets Fe and FeSn, at 1.7 and 2.6 times the measured."}, "notes": ["BoltzTraP2 interpolated the bands from 524 irreducible k-points. The sums over the Fermi surface are at 300 K, without spin–orbit coupling. The plasma frequency is Drude's, unscreened. All electrons are taken to have one mean free path λ, which isn't calculated. Correlations that make electrons heavier are left out."], "values": {"plasma_frequency_eV": 3.29, "rms_fermi_velocity_1e5_m_per_s": 5.39, "resistivity_times_mean_free_path_1e-16_ohm_m2": 26.7, "lowest_plasma_frequency_eV": 2.11, "highest_plasma_frequency_eV": 4.02, "resistivity_times_mean_free_path_along_best_axis_1e-16_ohm_m2": 19.9, "resistivity_times_mean_free_path_along_worst_axis_1e-16_ohm_m2": 51.0}, "structure": {"cell": {"a": 4.254, "b": 8.309, "c": 10.281}, "sites": [["La", "2a", 0, 0, 0], ["Mg", "2d", 0.5, 0, 0.5], ["Mg", "8l", 0, 0.1835, 0.3475], ["Ge", "4j", 0.5, 0, 0.2321]], "relaxed_in": "r²SCAN", "starting_structure": "a calculated one from the Alexandria database"}, "ground_state": {"method": "r²SCAN", "program": "dft", "energy_above_hull_meV_per_atom": 60, "magnetic_order": "none"}, "notes_on_the_results": {"notes": ["The plasma frequency is 4.02 eV along b, 3.46 along a and 2.11 along c, with a root mean square of 3.29. On their own k-mesh, these sums have 0.33 states per eV and atom at the Fermi level.", "The resistivity times λ is 19.9 × 10⁻¹⁶ Ω m² along b, 23.5 along a and 51.0 along c, with a harmonic mean of 26.7."]}, "run_times": {"this_property": ["r²SCAN single point with band energies (8 atoms, 288 k-points, bands at 78 k-points): 13 s on 4 vCPUs (AMD EPYC).", "r²SCAN single point with band energies, 4 runs (8 atoms, 288 k-points): from 12 s (bands at 192 k-points) to 17 s (bands at 320 k-points) on 16 vCPUs (AMD EPYC), summing to 55 s.", "BoltzTraP2, band interpolation and Boltzmann transport, 3 runs (8 atoms, 5 bands): from 4 s (78 irreducible k-points) to 6 s (524 irreducible k-points) on 4 vCPUs (AMD EPYC), summing to 15 s.", "Together these used 17 vCPU-minutes."]}}